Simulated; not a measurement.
{"formula": "Mo2TeSe3", "space_group": "P-6m2", "property": "dielectric response", "method": {"name": "r²SCAN perturbation theory for the field, and r²SCAN+rVV10 finite displacements for the vibrations, at 0 K", "program": "dft", "known_error": "In our tests against measurements, in r²SCAN, electronic permittivities over 5, in transition metals' compounds, were typically 16% too high (12 crystals), and static ones under 20 in those compounds were 13% off (10, mostly measured at room temperature)."}, "notes": ["In our tests on crystals that have gaps under 1.5 eV and no Pb or Bi, the electronic permittivity was up to 40% off.", "The indices and the reflectance, at normal incidence, hold well below the gap and above the vibrations, and the polarisability is by Clausius and Mossotti's relation. A single permittivity is a mean over directions, and the single index and the reflectance follow from the mean electronic permittivity. The principal indices are listed lowest first, and the birefringence is their spread.", "Tensors have x along a and y in the plane of a and b, and a Born tensor is that of the atom at its site's listed position, with a row for each direction of the field. An element's sites are numbered in the structure's order.", "The listed frequencies are harmonic, at Γ and transverse, with each degenerate set given once. Stability away from Γ wasn't calculated.", "The static permittivity is for a cell that keeps its shape, so it leaves out any part from a piezoelectric strain.", "The values leave out spin–orbit coupling.", "The remaining notes are on the crystal's structure and ground state.", "Without spin–orbit coupling, a narrow gap in r²SCAN+rVV10 of a compound of Sb, Te, Hg or Tl can be too wide as well as too narrow."], "caution": "Some of these results are doubtful; see the notes after them.", "structure": {"cell": {"a": 3.361, "c": 26.754}, "sites": [["Mo", "1a", 0, 0, 0], ["Mo", "1b", 0, 0, 0.5], ["Mo", "2h", "1/3", "2/3", 0.2428], ["Te", "2h", "1/3", "2/3", 0.4303], ["Se", "2g", 0, 0, 0.1815], ["Se", "2g", 0, 0, 0.3041], ["Se", "2h", "1/3", "2/3", 0.0613]], "relaxed_in": "r²SCAN+rVV10", "starting_structure": "a calculated one from the Alexandria database"}, "values": {"static_permittivity": 14.6, "electronic_permittivity": 14.0, "ionic_permittivity": 0.55, "refractive_index": 3.74, "principal_refractive_indices": [2.713, 4.166, 4.166], "birefringence": 1.453, "reflectance_below_the_gap": 0.335, "electronic_polarisability_Å3_per_formula_unit": 25.4, "static_permittivity_tensor": [[18.1, 0, 0], [0, 18.1, 0], [0, 0, 7.46]], "electronic_permittivity_tensor": [[17.4, 0, 0], [0, 17.4, 0], [0, 0, 7.36]], "born_charges_e": [{"site": "Mo1", "mean": -1.34, "tensor": [[-1.56, 0, 0], [0, -1.56, 0], [0, 0, -0.9]]}, {"site": "Mo2", "mean": -2.47, "tensor": [[-3.26, 0, 0], [0, -3.26, 0], [0, 0, -0.89]]}, {"site": "Mo3", "mean": -1.34, "tensor": [[-1.55, 0, 0], [0, -1.55, 0], [0, 0, -0.93]]}, {"site": "Te", "mean": 1.22, "tensor": [[1.63, 0, 0], [0, 1.63, 0], [0, 0, 0.4]]}, {"site": "Se1", "mean": 0.67, "tensor": [[0.78, 0, 0], [0, 0.78, 0], [0, 0, 0.46]]}, {"site": "Se2", "mean": 0.69, "tensor": [[0.77, 0, 0], [0, 0.77, 0], [0, 0, 0.52]]}, {"site": "Se3", "mean": 0.67, "tensor": [[0.78, 0, 0], [0, 0.78, 0], [0, 0, 0.45]]}], "infrared_active_frequencies_cm-1": [17, 25, 28, 42, 166, 242, 244, 281, 281, 296, 347, 349], "permittivity_that_each_adds": [0.0, 0.0, 0.0, 0.0, 0.0, 0.33, 0.0, 0.07, 0.12, 0.01, 0.02, 0.0], "other_optical_frequencies_cm-1": [18, 30, 120, 166, 167, 177, 243, 246, 281, 349], "highest_polar_longitudinal_frequency_cm-1": 349}, "ground_state": {"method": "r²SCAN+rVV10", "program": "dft", "energy_above_hull_meV_per_atom": 23, "magnetic_order": "none"}, "notes_on_the_results": {"notes": ["The least direct gap is only 0.75 eV in r²SCAN+rVV10, whose gaps are usually too narrow, so the electronic permittivity and the figures that grow with it may be too large. In our tests r²SCAN's ε∞ was 7% above measurement in GaAs, but 29% in Cu₂O, whose band edge has d states.", "Of the 0.55 that the ions add to the mean permittivity, 0.33 comes from the vibration at 242 cm⁻¹ (kinetic energy 73% Mo and 27% Te), 0.12 from that at 281 cm⁻¹ (62% Mo and 38% Se) and 0.07 from that at 281 cm⁻¹ (62% Mo and 38% Se). The polar vibrations' mean frequency, weighted by what each adds and taken over inverse squares, is 257 cm⁻¹. That leaves out those under 242 cm⁻¹, which together add under 0.01.", "The lowest optical vibration's kinetic energy is 35% Te, 33% Mo and 32% Se, and the highest one's 62% Mo and 38% Se.", "The lowest frequency is too near zero to tell whether the crystal would distort, since for such a vibration a real one under 20 cm⁻¹ can't be told from an imaginary one."]}, "run_times": {"this_property": ["r²SCAN+rVV10 finite-difference Γ-point phonons with their ground state (12 atoms, 242 k-points): 4.5 min on 16 vCPUs (Intel Xeon).", "r²SCAN DFPT permittivity and Born charges with their ground state (12 atoms, 242 k-points, further k-points of its own for the field's response): 73 s on 16 vCPUs (Intel Xeon).", "Together these used 91 vCPU-minutes."]}}